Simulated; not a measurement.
{"formula": "HfAl3", "space_group": "Pm-3m", "property": "plasma frequency and Fermi velocity", "method": {"name": "r²SCAN", "program": "The DFT code and BoltzTraP2 26.3.1", "known_error": "In our tests on 28 metals, its plasma frequencies missed the measured ones by 13% in the median and were mostly too high, most of all in the magnets Fe and FeSn, at 1.7 and 2.6 times the measured."}, "notes": ["BoltzTraP2 interpolated the bands from 280 irreducible k-points. The sums over the Fermi surface are at 300 K, without spin–orbit coupling. The plasma frequency is Drude's, unscreened. All electrons are taken to have one mean free path λ, which isn't calculated. Correlations that make electrons heavier are left out."], "caution": "The crystal's structure or ground state is in some doubt; see the notes after the results.", "values": {"plasma_frequency_eV": 7.38, "rms_fermi_velocity_1e5_m_per_s": 9.48, "resistivity_times_mean_free_path_1e-16_ohm_m2": 9.0}, "structure": {"cell": {"a": 4.062}, "sites": [["Hf", "1a", 0, 0, 0], ["Al", "3c", 0, 0.5, 0.5]], "relaxed_in": "r²SCAN", "starting_structure": "a calculated one from the Open Quantum Materials Database"}, "ground_state": {"method": "r²SCAN", "program": "dft", "energy_above_hull_meV_per_atom": 30, "magnetic_order": "none"}, "notes_on_the_results": {"notes": ["The remaining notes are on the crystal's structure and ground state.", "The crystal lies 30 meV per atom above another structure of this formula, one from the Materials Project in space group I4/mmm."]}, "run_times": {"this_property": ["r²SCAN single point with band energies, 5 runs (4 atoms, 686 k-points): from 5 s (bands at 55 k-points) to 11 s (bands at 320 k-points) on 4 vCPUs, summing to 39 s.", "BoltzTraP2, band interpolation and Boltzmann transport, 3 runs (4 atoms, 5 bands): from 11 s (55 irreducible k-points) to 11 s (280 irreducible k-points) on 4 vCPUs (AMD EPYC), summing to 33 s.", "Together these used 4.8 vCPU-minutes."]}}